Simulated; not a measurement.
{"formula": "K3CeTb2S6", "space_group": "C2/m", "property": "refractive index and optical absorption", "method": {"name": "r²SCAN+rVV10 by independent particles, moved to HSE06's gap, without excitons, local fields, phonons or spin–orbit coupling", "program": "our DFT code", "known_error": "We have no test on magnets or with 4f electrons held in the core, and in our tests on 54 other crystals with direct gaps over 1.2 eV, it missed the refractive index measured below the gap by 3% on average."}, "notes": ["Spin–orbit coupling, which is left out, splits a partly filled f shell, and may change the gap and this spectrum markedly.", "The onsets share the error of HSE06's gap. We have no test on such magnets, and in our tests on 44 magnetic insulators of 3d metals HSE06 missed the measured gap by 0.7 eV on average.", "Coordinates of k are in the reciprocal axes of the conventional cell.", "The remaining notes are on the crystal's structure and ground state.", "Tb is calculated as trivalent, with its 4f electrons held in the core, so their moment and levels are left out. Its PAW file is pslibrary's, regenerated with an added f projector that was set by agreement with VASP.", "r²SCAN leaves the 4f electron of trivalent Ce at the Fermi level, which can make an insulator a metal. A partly filled 4f shell has several states in r²SCAN, and a calculation can end in one that is up to 0.1 eV per atom above the lowest.", "Beside the open 4f shell of trivalent Ce, Eu or Yb, the gap in r²SCAN+rVV10 usually opens at the 4f levels, and was 4 to 8 times too narrow in our tests on five oxides.", "r²SCAN+rVV10 can choose the wrong magnetic order, or give one to a crystal that really has none."], "caution": "Some of these results are doubtful; see the notes after them.", "structure": {"cell": {"a": 7.098, "b": 12.295, "c": 7.642, "beta": 108.05}, "sites": [["K", "2a", 0, 0, 0], ["K", "4g", 0, 0.3346, 0], ["Ce", "2d", 0, 0.5, 0.5], ["Tb", "4h", 0, 0.1668, 0.5], ["S", "4i", 0.2267, 0, 0.7064], ["S", "8j", 0.24, 0.329, 0.7067]], "relaxed_in": "r²SCAN+rVV10", "starting_structure": "a calculated one from the Alexandria database"}, "values": {"refractive_index_at_long_wavelengths": 2.01, "electronic_permittivity": 4.03, "refractive_index_at_589_nm": 2.06, "refractive_index_at_589_nm_by_polarisation": {"perpendicular to the ab plane": 1.99, "along a": 2.1, "along b": 2.1}, "birefringence_at_long_wavelengths": 0.091, "birefringence_at_589_nm": 0.105, "abbe_number": 25, "onset_of_direct_absorption_at_1_per_μm_eV": 3.12, "onset_above_band_gap_eV": 0.2, "onset_of_direct_absorption_at_10_per_μm_eV": 5.45, "direct_absorption_at_589_nm_per_μm": 0, "efficiency_of_an_ideal_solar_cell_0.5_μm_thick_by_direct_absorption_percent": 2.9}, "ground_state": {"method": "r²SCAN+rVV10", "program": "our DFT code", "energy_above_hull_meV_per_atom": 4, "magnetic_order_without_the_4f_moments_of_Tb": "ferromagnetic", "kind_of_order_is_decided_in_this_method": false}, "notes_on_the_results": {"notes": ["Every transition is moved up by 2.17 eV, which makes the least direct gap 2.91 eV, as in HSE06. That is also its band gap.", "The transition across r²SCAN+rVV10's least direct gap, at the zone-boundary point k = (0, 1, 0), is weak: its Kane energy 2|p|²/m is 0.02 eV, as a mean over polarisations. The first transition at that point whose mean Kane energy is 1 eV or more lies 2.47 eV higher.", "Some polarisation reaches 1 per μm at 3.05 eV, but from 4.04 to 5.32 eV none does, and only at 5.37 eV do they all. The first polarisation lies along b and the last perpendicular to the ab plane, 90° apart. In between, the strongest absorption falls back to 0.10 per μm, at 4.46 eV.", "Up to 10 eV, the mean ε₂, smoothed by 0.1 eV, has peaks of 0.18 at 3.2 eV, 5.8 at 6.2 eV, 7.4 at 8.8 eV and 7.2 at 9.8 eV.", "Sunlight (AM1.5G) offers 2.4 mA/cm² above the band gap of 2.91 eV, of which a film 500 nm thick on a mirror, with no reflection at its front, absorbs 1.2. With only the radiative loss of a perfect absorber with that gap, a film's efficiency would be 2.9%. That is as uncertain as the absorption near the edge.", "The shift exceeds the gap that it corrects, so the strength of the absorption near the edge is uncertain. Where that absorption is strong, the index is uncertain too, even at long wavelengths. In a magnet one shift for all transitions is crude, and those within an ion's own shell, which colour many such crystals, are missing. The 4f electrons of Tb are held in the core, so every transition from or to them is missing, and the real crystal can absorb light below these onsets. r²SCAN+rVV10 misplaces the f levels of Ce, so the transitions from or to them are unreliable.", "A weaker band lies below the main absorption, and the onset at 1 per μm may be either's.", "The remaining notes are on the crystal's structure and ground state.", "The magnetic order is undecided, since the lowest states are too close to rank with confidence. The spins lie 7.1 Å or more apart and hardly couple, so they would be paramagnetic at all but the lowest temperatures."]}, "run_times": {"this_property": ["Our DFT code, HSE06 single point with band energies (12 atoms, 3×3×3 k-mesh, bands at 5 k-points, spin-polarised): 2.0 min on 16 vCPUs (AMD EPYC).", "Our DFT code, r²SCAN+rVV10 single point with independent-particle optics, 2 runs (12 atoms, 160 k-points, spin-polarised): 34 s (1 k-point for the optics, 41 empty bands) and 5.0 min (80 empty bands, k·p interpolation between the k-points) on 16 vCPUs (AMD EPYC).", "Together these used 2.0 vCPU-hours."]}}